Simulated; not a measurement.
{"formula": "SiI4", "space_group": "Pa-3", "property": "relaxed structure and ground state", "method": {"name": "optB86b-vdW", "program": "VASP 6.6.1", "in_general": "The crystal is relaxed with density functional theory in VASP, a plane-wave PAW code, using optB86b-vdW, a nonlocal van der Waals functional, with spin. DFT starts from a learned potential's guess (PET-MAD or PET-OMat) where that lies near the starting structure, and from the starting structure too where the guess goes far. A few collinear magnetic orders are tried wherever a moment survives, and the relaxation keeps the starting symmetry unless such an order lowers it. All this is at 0 K, for perfectly ordered crystals, without zero-point energy, spin–orbit coupling or a Hubbard U. VASP gives the energies, forces and stresses, and our own optimiser moves the atoms and the cell, with the stress corrected for the finite cutoff.", "caveats": ["Spin–orbit coupling, which is left out, may narrow this gap. In our tests on 207 iodides, pooled over methods from PBE and r²SCAN to hybrids and G₀W₀, it took 0.2 eV off the gap in the median, and up to 0.5."]}, "structure": {"cell": {"a": 11.8}, "sites": [["Si", "8c", 0.1293, 0.1293, 0.1293], ["I", "8c", 0.2494, 0.2494, 0.2494], ["I", "24d", 0.0044, 0.2504, 0.0138]], "relaxed_in": "optB86b-vdW", "starting_structure": "a measured one from the Crystallography Open Database", "before_relaxation": {"space_group": "Pa-3", "cell": {"a": 11.98}, "sites": [["Si", "8c", 0.1307, 0.1307, 0.1307], ["I", "8c", 0.2471, 0.2471, 0.2471], ["I", "24d", 0.0081, 0.248, 0.02]]}}, "values": {"volume_Å3_per_atom": 41.08, "density_g_per_cm3": 4.33, "formation_energy_eV_per_atom": -0.318, "band_gap_eV": 2.53, "least_direct_gap_eV": 2.53, "magnetic_order": "none"}, "measured": ["Measured at an unlisted temperature: a = 11.980 Å (Monatshefte für Chemie 131, 813, 2000; COD 1525681). The relaxed volume is 4.4% smaller. In the measured cell, the relaxed fractional coordinates put every atom within 0.10 Å of its measured place."], "notes_on_the_results": {"notes": ["Relaxed SiI₄: space group Pa-3, 40 atoms in the primitive cell, 41.08 Å³ per atom, 4.33 g/cm³", "Neighbours: Si has 4 I at 2.46 Å [SiI₄ tetrahedron]. I1 has 1 Si at 2.46 Å. I2 has 1 Si at 2.46 Å.", "The strongest bonds, judged by their lengths, form separate SiI₄ groups, and the shortest contact between those is I–I at 4.09 Å.", "Formation energy: −0.318 eV per atom, from Si (space group Fd-3m) and solid I₂ (space group Cmce).", "Magnetism: no moments survive from a start with parallel spins.", "Band gap (optB86b-vdW): 2.53 eV, direct, at Γ. Spin–orbit coupling, which is left out, may narrow this gap. In our tests on 207 iodides, pooled over methods from PBE and r²SCAN to hybrids and G₀W₀, it took 0.2 eV off the gap in the median, and up to 0.5."]}, "run_times": {"this_calculation": ["VASP, optB86b-vdW single point (40 atoms, 4 k-points, spin-polarised, light settings): 2.9 min on 32 vCPUs (AMD EPYC).", "The learned potential PET-OMat, finite-difference Hessian to precondition DFT's relaxation, 2 runs (40 atoms): 8 to 9 s each on 4 vCPUs (Intel Xeon).", "VASP, optB86b-vdW relaxation, 2 runs (40 atoms): 7.7 min (3×3×3 k-mesh, 3 steps) and 9.7 min (4 k-points, 6 steps) on 32 vCPUs (Intel Xeon).", "VASP, optB86b-vdW single point with band energies (40 atoms, 2×2×2 k-mesh, bands at 8 k-points): 4.9 min on 32 vCPUs (Intel Xeon).", "Together these used 13 vCPU-hours."]}}